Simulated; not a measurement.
{"formula": "Zr4Fe4Si7", "space_group": "I4/mmm", "property": "orbital make-up of the electronic states", "method": {"name": "r²SCAN, with Löwdin's projections of the states", "program": "our DFT code", "known_error": "In our tests on 61 crystals, our DFT code and VASP agreed within 0.05 eV on a centre and 1 point on a share nine times in ten, but another choice of orbitals often changes a share by 10 to 60% of itself, and typically moves a centre by 0.1 eV, or by 0.3 for an early metal's d and 0.7 for a metal's p."}, "notes": ["Our DFT code projects the states on free atoms' orbitals, made orthogonal by Löwdin's method, and our own script averages over energy, so counts and shares are approximate.", "A shell's centre is the mean energy of the middle 80% of its filled states, over all its element's atoms, and its marks are the means around their 10% and 90% points. Its count includes its share of the bonds, so a formally empty shell has one too.", "Energies are from the Fermi level, and states are counted down to −12 eV, or −17 for Zr 4d and Si 3p. A shell may have gaps between its marks, so its centre is a mean and needn't be a level. Weight in a distant band can pull a mark far out, and the centre too.", "Densities of states are of both spins, and are converged to about 5%, except beside narrow peaks and in dips. Those at the Fermi level are averaged over about 0.1 eV, so beside a steep edge they take in its tail.", "The rest of the states lies in shells that aren't named, such as most elements' outer s, or in no orbital, as between the atoms. Most metals' empty p shells aren't projected on, so their neighbours' counts and shares take in part of that weight.", "The remaining notes are on the crystal's structure and ground state.", "r²SCAN can give a metal moments that are too large, or that the real one lacks, and can choose the wrong order."], "structure": {"cell": {"a": 13.122, "c": 4.996}, "sites": [["Zr", "8h", 0.3632, 0.3632, 0], ["Zr", "8i", 0.1973, 0, 0], ["Fe", "16k", 0.1478, 0.6478, 0.25], ["Si", "4e", 0, 0, 0.2489], ["Si", "8h", 0.2103, 0.2103, 0], ["Si", "8i", 0.4098, 0, 0], ["Si", "8j", 0.201, 0.5, 0]], "relaxed_in": "r²SCAN", "starting_structure": "a measured one from the Crystallography Open Database"}, "values": {"filled_shells": {"Zr 4d": {"electrons_per_atom": 3.2, "centre_eV": -2.51, "lower_mark_eV": -6.7, "upper_mark_eV": -0.5}, "Fe 3d": {"electrons_per_atom": 7.0, "centre_eV": -2.47, "lower_mark_eV": -4.7, "upper_mark_eV": -0.7}, "Si 3p": {"electrons_per_atom": 2.9, "centre_eV": -3.89, "lower_mark_eV": -7.9, "upper_mark_eV": -1.4}}, "states_at_the_fermi_level_per_eV_per_atom": 0.38, "mean_states_per_eV_per_atom_in_ranges_from_the_fermi_level": {"−1.5 to 0 eV": 0.62, "−0.3 to 0 eV": 0.44, "0 to 0.3 eV": 0.4, "0 to 1.5 eV": 0.56}, "shares_at_the_fermi_level_percent": {"Fe 3d": 43, "Zr 4d": 38, "Si 3p": 11, "the rest": 7}, "states_at_the_fermi_level_per_eV_per_atom_of_its_element": {"Zr 4d": 0.54, "Fe 3d": 0.62, "Si 3p": 0.093}}, "ground_state": {"method": "r²SCAN", "program": "our DFT code", "energy_above_hull_meV_per_atom": 0, "magnetic_order": "antiferromagnetic"}, "notes_on_the_results": {"notes": ["Within 1.5 eV of the Fermi level the density of states, per eV and atom and averaged over about 0.1 eV, is highest (1.01) at the lower end of that range. Within 1.5 eV of the Fermi level it is lowest (0.37) at +0.05 eV."]}, "run_times": {"this_property": ["Our DFT code, r²SCAN single point with density of states (60 atoms, 63 k-points, 325-point k-mesh for the density of states, spin-polarised): 4.3 min on 16 vCPUs (AMD EPYC)."]}}